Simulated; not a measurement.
{"formula": "Sr2Cu2Al", "space_group": "C2/c", "property": "electric field gradients and quadrupole couplings", "method": {"name": "r²SCAN", "program": "dft", "known_error": "In our tests on 74 crystals, 83 quadrupole couplings of various elements lay typically 10% from the measured ones, and within 25% four times in five, though small ones can be far off."}, "notes": ["The gradients are for atoms at rest. Vzz is the tensor's principal value of largest size. A coupling is the size of eQVzz/h, for the isotope's tabulated quadrupole moment Q (Stone, IAEA, INDC(NDS)-0833, 2021)."], "caution": "Some of these results are doubtful; see the notes after them.", "values": {"sites": {"Sr": {"Vzz_1e21_V_per_m2": 3.34, "asymmetry": 0.96, "isotope": "87Sr", "quadrupole_coupling_size_MHz": 24.7, "highest_NQR_line_MHz": 3.78}, "Cu": {"Vzz_1e21_V_per_m2": 4.66, "asymmetry": 0.24, "Vzz_axis": "at 88° to its shortest bond (to Al)", "isotope": "63Cu", "quadrupole_coupling_size_MHz": 24.8, "highest_NQR_line_MHz": 12.5}, "Al": {"Vzz_1e21_V_per_m2": -1.16, "asymmetry": 0.44, "isotope": "27Al", "quadrupole_coupling_size_MHz": 4.1, "highest_NQR_line_MHz": 1.19}}}, "structure": {"cell": {"a": 10.353, "b": 6.039, "c": 8.15, "beta": 102.09}, "sites": [["Sr", "8f", 0.1561, 0.1146, 0.1562], ["Cu", "8f", 0.1058, 0.393, 0.5015], ["Al", "4e", 0, 0.623, 0.25]], "relaxed_in": "r²SCAN", "starting_structure": "a calculated one from the Alexandria database"}, "ground_state": {"method": "r²SCAN", "program": "dft", "energy_above_hull_meV_per_atom": 70, "magnetic_order": "none"}, "notes_on_the_results": {"notes": ["By Löwdin's projections, Cu's d orbitals hold 9.76 electrons, and dxy + dx²−y² − (dxz + dyz)/2 − dz² is −0.02, with z along the axis of Vzz. These counts move charge from anions to cations, so they compare only between sites with like neighbours, and to about 0.03 electron. A positive imbalance makes Vzz more positive, but uneven p orbitals, which aren't counted, often outweigh it.", "At Sr and Al, a coarser mesh of k-points may change the gradient by up to a quarter, or by 0.04 × 10²¹ V/m² where it is small.", "Where the asymmetry is near 1, Vzz's sign and axis say little.", "The remaining notes are on the crystal's structure and ground state.", "Another structure of this formula, one from Alexandria in space group R-3m, lies 49 meV per atom below the crystal."]}, "run_times": {"this_property": ["r²SCAN single point with electric field gradients, 2 runs (10 atoms): 33 s (768 k-points) and 39 s (1,568 k-points) on 16 vCPUs (Intel Xeon).", "r²SCAN single point (10 atoms, 384 k-points): 18 s on 16 vCPUs (Intel Xeon).", "Together these used 24 vCPU-minutes."]}}